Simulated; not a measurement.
{"step": "C2H2* → 2 CH*", "face": "Rh(111)", "about": "Part of a network of reactions for the thermal atomic layer deposition of Rh on itself. The slab was cut from the crystal at rev-vdW-DF2's lattice (a = 3.811 Å), and is 6.6 Å thick, with its lowest 50% of atoms held. In rev-vdW-DF2's tests of this slab with Cl, CO and an adatom, a finer k-mesh than the energies' moved an energy of adsorption by up to 0.01 eV (0.6%), a wider cell (where the site was the same) by 0.04 eV (2.1%), and more held layers by 0.06 eV (3.0%), where the percentages are of those energies' mean size. The clean slab has no moment in rev-vdW-DF2, but r²SCAN+rVV10 has a magnetic state that is 3 meV an atom lower, which isn't used.", "method": "Plane-wave PAW DFT in our DFT code. rev-vdW-DF2 made the structures and vibrations, from starts that learned potentials proposed, and r²SCAN+rVV10, optB88-vdW and RPBE are single points on those structures. optB88-vdW is close kin to rev-vdW-DF2, so their agreement shows little, and RPBE has no dispersion, so it binds large fragments too weakly. A star marks what is adsorbed. Each fragment is alone in its cell on a clean face, where a film that grows is crowded and rough. Energies are electronic, with no zero-point energy unless they say so. The slab is Rh64, with its lowest 32 atoms held, in a cell of 1.01 nm² by 22.5 Å, with a dipole correction. Its k-mesh is 2×2 shifted for structures and 3×3 shifted for energies, which are extrapolated from a Gaussian smearing of 0.2 eV. Each energy had a search for lower electronic states. rev-vdW-DF2's also tested for a magnet, and the other methods have spin only where it found one. Wavenumbers are with the slab held still, so by the reduced mass the stretch of a bond to one of its atoms is too low, by up to about half where that atom is much the lighter. Reactants and products are each at their lowest found, and apart, from runs that aren't among those timed here. Free molecules and solids were relaxed in rev-vdW-DF2 too, in cells and meshes of their own, and each method has one cutoff for them and the slab. Atoms count as bonded within 1.22 times the sum of their covalent radii plus 0.1 Å, and hollows of different stacking aren't told apart.", "search": "The learned potential PET-MAD began 18 scans and 40 guesses with the bonds half made, and refined the lowest, which it also tried at 24 other places. Another learned potential climbed from 32 copies of the lowest tops. DFT tried 2 of the lowest paths, and a lower one may exist. Moves between sites and conformers are taken to be faster than the step. One calculator jumped between all these structures, which is the likely cause of any warning on its trajectory's energy.", "known_errors": ["Against 15 barriers of small molecules on Ru, Rh, Ir and NiAl, derived from measurements (three are those of functionals that match molecular beams, one of them RPBE), the mean absolute error was 0.41 eV (46% of the mean size) in rev-vdW-DF2, 0.50 (55%) in r²SCAN+rVV10, 0.35 (39%) in optB88-vdW and 0.16 (18%) in RPBE. On average rev-vdW-DF2 put the 7 from the gas 0.56 eV (77%) too low, the 5 splittings on the surface 0.29 eV (31%) too low and the 3 recombinations 0.28 eV (22%) too high. In rev-vdW-DF2, 29 differences between them of over 0.2 eV (0.87 on average) were 58% off, and 86% had the right sign. So rev-vdW-DF2 missed our pass mark (0.2 eV and 25%, with differences under 50% off and 85% right in sign). RPBE met it. Trends between faces are barely tested. No measured case had a halogen, a precursor or a large ligand, or was on Mo or a silicide.", "A random 162 steps were searched again on PET-MAD alone, about three times as hard and from another seed. In rev-vdW-DF2 its top was over 0.1 eV lower (about 14% of a typical barrier) in 24, and that much higher in 11. Only 10 of the lower ones were converged saddles that lead to the products, and those were at most 0.5 eV lower.", "As a test of the program alone, VASP made r²SCAN+rVV10 single points on the same structures for 1099 steps of smaller fragments without spin. Its barriers differed from our DFT code's by a mean 0.004 eV (0.6% of their mean size), and by at most 0.03."], "outcome": "The top is a saddle that was converged on DFT's forces, with a negative curvature along its mode. DFT relaxations from its two sides gave the structures before and after it. Those could stop at 0.05 eV/Å, so either may be a shelf and no true minimum. The C–C distance is already 2.11 Å in the minimum before this saddle, which is past what counts as a bond. DFT also followed that first stretch, and its top lies 0.15 eV lower in rev-vdW-DF2, though that is no converged saddle.", "top_above_the_reactants_eV": {"rev-vdW-DF2": 0.68, "r²SCAN+rVV10": 0.65, "optB88-vdW": 0.73, "RPBE": 0.72, "range": "0.08 eV, 12% of their mean size (0.08 eV without RPBE)"}, "top_above_the_free_molecule_eV": {"rev-vdW-DF2": -2.18, "r²SCAN+rVV10": -2.5, "optB88-vdW": -1.98, "RPBE": -1.37, "range": "1.13 eV, 56% of their mean size (0.52 eV without RPBE)", "signs": "agree"}, "reaction_energy_eV": {"rev-vdW-DF2": -0.46, "r²SCAN+rVV10": -0.57, "optB88-vdW": -0.4, "RPBE": -0.4, "range": "0.17 eV, 37% of their mean size (0.17 eV without RPBE)", "signs": "agree"}, "rates": {"about": "By transition-state theory, at kT/h over the highest in free energy of the top and the two sides, with no tunnelling, diffusion or count of equivalent paths. Where two fragments meet, a constant is per site, and is to be multiplied by both coverages. The adsorbate's atoms vibrate harmonically on a rigid slab, with imaginary modes and those under 50 cm⁻¹ raised to that, which understates the entropy of what is loosely bound.", "°C": [200, 300, 400], "forward": {"rev-vdW-DF2_zero_point_change_to_the_top_eV": -0.06, "rev-vdW-DF2_prefactor_over_the_top_at_300_°C_per_s": "3.9e+12", "log10_rate_constant_per_s": {"rev-vdW-DF2": [6.0, 7.1, 8.0], "r²SCAN+rVV10": [6.3, 7.4, 8.2], "optB88-vdW": [5.4, 6.7, 7.6], "RPBE": [5.5, 6.8, 7.7], "range": [0.9, 0.7, 0.6], "range_without_RPBE": [0.9, 0.7, 0.6]}}, "backward": {"rev-vdW-DF2_zero_point_change_to_the_top_eV": 0.0, "rev-vdW-DF2_prefactor_over_the_top_at_300_°C_per_s": "6.7e+12", "log10_rate_constant_per_s": {"rev-vdW-DF2": [0.6, 2.8, 4.3], "r²SCAN+rVV10": [-0.1, 2.1, 3.7], "optB88-vdW": [0.8, 2.9, 4.4], "RPBE": [0.8, 2.9, 4.4], "range": [0.9, 0.8, 0.7], "range_without_RPBE": [0.9, 0.8, 0.7]}}, "from_the_gas": {"about": "Of an ideal gas that is trapped at every collision, and then either leaves or takes this step, on 15 sites a nm².", "collisions_per_site_and_s_at_10_Pa": [16000.0, 14000.0, 13000.0], "log10_chance_per_collision": {"rev-vdW-DF2": [0.0, 0.0, 0.0], "r²SCAN+rVV10": [0.0, 0.0, 0.0], "optB88-vdW": [0.0, 0.0, 0.0], "RPBE": [0.0, 0.0, 0.0], "range": [0.0, 0.0, 0.0], "range_without_RPBE": [0.0, 0.0, 0.0]}}}, "in_rev-vdW-DF2": {"apart": {"C2H2*": "C to 2 Rh (×2)", "CH*": "C to 3 Rh"}, "along_the_path": {"before": {"eV_against_the_top_on_the_structures_mesh": -0.15, "parting_C1–C3_Å": 2.11, "bonded": "C to 3 Rh (×2)"}, "top": {"eV_against_the_top_on_the_structures_mesh": 0.0, "parting_C1–C3_Å": 2.31, "bonded": "C to 3 Rh (×2)"}, "after": {"eV_against_the_top_on_the_structures_mesh": -1.06, "parting_C1–C3_Å": 2.9, "bonded": "C to 3 Rh (×2)"}}, "at_the_top": {"bonds_to_the_slab_Å": {"C1–Rh(s)": [1.91, 1.99, 2.06], "C3–Rh(s)": [1.86, 1.96, 2.48]}, "own_bonds_Å": {"C1–H2": 1.1, "C3–H4": 1.1}, "bader_charge_e": -0.46, "bader_charges_e": {"C1": -0.33, "H2": 0.09, "C3": -0.31, "H4": 0.1}, "work_function_eV": {"clean": 5.43, "with_it": 5.03}, "d_band_centre_of_the_bonded_atoms_when_clean_eV": -1.77, "largest_move_of_a_slab_atom_Å": 0.22, "wavenumbers_cm-1": "226i 332 467 532 590 632 669 705 810 844 2983 3001", "structure_Å": "C1 0.00 0.00 1.32; H2 -0.01 0.07 2.42; C3 0.50 -2.26 1.39; H4 0.43 -2.27 2.49; Rh(s) -1.29 -1.03 0.21; Rh(s) 1.42 -1.00 0.21; Rh(s) 0.06 1.42 0.05; Rh(s) 0.03 -3.46 0.05"}}, "notes": ["No barrier was sought between the gas and its adsorbed state."], "run_times": ["a search for a fragment's poses with the learned potential PET-MAD (68 atoms): 91 s on 16 vCPUs (AMD EPYC).", "a search for a step's saddles with the learned potential PET-MAD, 2 runs (68 atoms): 241 to 570 s each on 16 vCPUs (AMD EPYC).", "rev-vdW-DF2 search for a saddle and its ends in our DFT code, with the learned potential PET-MAD choosing the steps, 2 runs (68 atoms): 435 to 480 s each on 16 vCPUs (AMD EPYC).", "rev-vdW-DF2 relaxation of a slab in our DFT code (64 atoms): 27 s on 16 vCPUs (AMD EPYC).", "rev-vdW-DF2 single point on a slab in our DFT code, with a search for lower electronic states, 3 runs (64 to 68 atoms): 21 to 254 s each on 16 vCPUs (AMD EPYC).", "r²SCAN+rVV10 single point on a slab in our DFT code, with a search for lower electronic states, 2 runs (64 to 68 atoms): 103 to 126 s each on 16 vCPUs (AMD EPYC).", "optB88-vdW single point on a slab in our DFT code, with a search for lower electronic states, 2 runs (64 to 68 atoms): 43 s each on 16 vCPUs (AMD EPYC).", "RPBE single point on a slab in our DFT code, with a search for lower electronic states, 2 runs (64 to 68 atoms): 26 to 27 s each on 16 vCPUs (AMD EPYC).", "searches for saddles and their ends with a learned potential, and not DFT (68 atoms): 13 s on one shared H100.", "rev-vdW-DF2 force constants of an adsorbate by finite differences in our DFT code (68 atoms): 244 s on 16 vCPUs (AMD EPYC)."]}